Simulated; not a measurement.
{"formula": "Dy2O2(SO4)", "space_group": "C2/c", "property": "lattice thermal conductivity", "of": {"temperature_K": 300}, "method": {"name": "the phonons' Boltzmann equation with three-phonon, four-phonon and isotope scattering, and wave-like tunnelling between branches, on forces from r²SCAN", "program": "Our DFT code, phono3py 4.13 and FourPhonon 1.3, with our own scripts for the force constants", "known_error": "In our test of r²SCAN near 300 K on 44 crystals that are bonded in three dimensions, it lay typically 13% above single crystals' measured values and 50% above polycrystals', and one in ten was off by a factor of 2."}, "notes": ["The crystal is taken as perfectly ordered, and any mixing of its elements on one kind of site, as in a solid solution, would usually lower the conductivity, and greatly if their masses differ widely.", "The conductivity is a mean over directions, for the perfect lattice as it is at 0 K, whether or not that survives to this temperature.", "The force constants were fitted to the forces in 78 randomly displaced supercells, with Born charges found by perturbation theory in our DFT code with r²SCAN.", "The strongest bonds set the cubic forces' share, which says little of a loosely held atom.", "The carriers' medians are weighted by the heat that each mode carries, and that of the free path needn't be the product of the other two. These medians follow whichever modes still carry the heat, so more scattering can raise them.", "The carriers' speed along a direction is only its part that way, and the figures that name no direction are of the mean.", "Branches are counted from the lowest at each wavevector.", "The phonons' mesh has 462 wavevectors, and a listed mode's share of the heat is that of all its equivalent wavevectors together. The modes nearest Γ also stand for the longer waves that the mesh misses, so their shares, and those of the lowest frequencies, depend on the mesh.", "Tunnelling between branches is in the conductivity, and is left out of the shares of the heat and of the medians.", "The 4f levels of Dy, which scatter phonons and hold heat in a real crystal, are left out.", "Wavevectors q are in the reciprocal axes of the conventional cell.", "Our tests of these vibrations against measurement had no crystal with a partly filled 4f shell in the core.", "The remaining notes are on the crystal's structure and ground state.", "Dy is calculated as trivalent, with its 4f electrons held in the core, so their moment and levels are left out. Its PAW file is pslibrary's, regenerated with an added f projector that was set by agreement with VASP.", "The gap in r²SCAN is usually too narrow, but the 4f levels that are left out, above all Pr's and Tb's, can really lie inside a wide gap, and make the real one narrower still."], "structure": {"cell": {"a": 13.353, "b": 4.142, "c": 7.99, "beta": 107.94}, "sites": [["Dy", "8f", 0.1713, 0.0094, 0.0846], ["S", "4e", 0, 0.4449, 0.25], ["O", "8f", 0.0004, 0.2321, 0.4002], ["O", "8f", 0.0951, 0.3545, 0.7982], ["O", "8f", 0.2452, 0.481, 0.6229]], "relaxed_in": "r²SCAN", "starting_structure": "a calculated one from the Open Quantum Materials Database"}, "values": {"conductivity_W_per_m_K": 4.1, "conductivity_by_axis_W_per_m_K": {"a": 2.6, "b": 5.3, "c": 4.7}, "principal_conductivities_W_per_m_K": [2.4, 4.7, 5.3], "isotopically_pure_conductivity_W_per_m_K": 4.2, "conductivity_in_100_nm_grains_W_per_m_K": 3.3, "conductivity_by_axis_within_one_100_nm_grain_W_per_m_K": {"a": 2.1, "b": 4.2, "c": 3.9}, "frequency_below_which_heat_is_carried_in_100_nm_grains_cm-1": {"50%": 90, "90%": 426}, "percent_of_heat_by_the_lowest_three_branches_in_100_nm_grains": 48, "lattice_thermal_diffusivity_mm2_per_s": 1.7, "isochoric_heat_capacity_MJ_per_m3_K": 2.49, "heat_carriers": {"median_free_path_nm": 11, "median_speed_km_per_s": 2.2, "median_lifetime_ps": 5.2, "percent_of_heat_capacity_that_carries_half_the_heat": 2.4}, "heat_carriers_along_the_best_direction": {"median_speed_km_per_s": 1.8, "median_lifetime_ps": 5.2, "percent_of_heat_capacity_that_carries_half_the_heat": 1.5}, "heat_carriers_along_the_worst_direction": {"median_speed_km_per_s": 1.6, "median_lifetime_ps": 6.8, "percent_of_heat_capacity_that_carries_half_the_heat": 0.49}, "frequency_below_which_heat_is_carried_cm-1": {"50%": 76, "90%": 368}, "percent_of_heat_by_frequency_cm-1": {"0 to 50": 32, "50 to 100": 31, "100 to 150": 12, "150 to 200": 9, "200 to 250": 4, "250 to 300": 1, "300 to 350": 1, "350 to 400": 1, "400 to 450": 2, "450 to 500": 2, "over 500": 5}, "percent_of_heat_by_branch": {"1": 17, "2": 21, "3": 19, "4": 4, "5": 3, "6": 3, "7 to 54": 33}, "modes_that_carry_the_most_heat": [{"branch": 3, "at": "q = (0, 1/11, 0)", "equivalent_wavevectors": 2, "frequency_cm-1": 41, "speed_km_per_s": 5.5, "lifetime_ps": 27, "percent_of_heat": 3.3}, {"branch": 2, "at": "q = (0, 1/11, 1/7)", "equivalent_wavevectors": 4, "frequency_cm-1": 30, "speed_km_per_s": 3.0, "lifetime_ps": 44, "percent_of_heat": 2.7}, {"branch": 3, "at": "q = (0, 0, 1/7)", "equivalent_wavevectors": 2, "frequency_cm-1": 35, "speed_km_per_s": 5.4, "lifetime_ps": 26, "percent_of_heat": 2.4}, {"branch": 3, "at": "q = (0, 1/11, 1/7)", "equivalent_wavevectors": 4, "frequency_cm-1": 55, "speed_km_per_s": 5.3, "lifetime_ps": 12, "percent_of_heat": 2.3}, {"branch": 2, "at": "q = (0, 1/11, 0)", "equivalent_wavevectors": 2, "frequency_cm-1": 25, "speed_km_per_s": 3.4, "lifetime_ps": 41, "percent_of_heat": 1.9}, {"branch": 3, "at": "q = (1/3, 0, 0)", "equivalent_wavevectors": 2, "frequency_cm-1": 43, "speed_km_per_s": 4.9, "lifetime_ps": 16, "percent_of_heat": 1.8}, {"branch": 2, "at": "q = (0, 0, 1/7)", "equivalent_wavevectors": 2, "frequency_cm-1": 21, "speed_km_per_s": 3.3, "lifetime_ps": 45, "percent_of_heat": 1.6}, {"branch": 1, "at": "q = (1/3, 1/11, 0)", "equivalent_wavevectors": 4, "frequency_cm-1": 28, "speed_km_per_s": 2.4, "lifetime_ps": 34, "percent_of_heat": 1.5}], "heat_capacity_weighted_anharmonic_linewidth_percent_of_frequency": 1.7, "cubic_forces_at_classical_thermal_displacements_percent_of_harmonic": 13, "four_phonon_percent_of_heat_carrying_phonons_scattering": 9, "tunnelling_percent_of_conductivity": 8}, "ground_state": {"method": "r²SCAN", "program": "our DFT code", "energy_above_hull_meV_per_atom": 0, "magnetic_order_without_4f_moments": "none"}, "notes_on_the_results": {"notes": ["The direction of the lowest principal value lies 1° from the normal to b and c.", "The conductivity would be 11% higher without four-phonon scattering, and unchanged in the relaxation-time approximation.", "Our own correction for the longest sound waves, which phono3py's mesh samples poorly, gives 10% of the conductivity.", "The grains' walls are taken to scatter every phonon. The conductivity in grains includes 0.31 W/(m K) of tunnelling, which was calculated again with the walls' scattering added to the modes' widths. The values by axis within one grain include tunnelling.", "Tunnelling isn't calculated again for the mean values without four-phonon scattering and with one isotope of each element, but is held at 0.31 W/(m K).", "By the fitted force constants, the lowest optical mode at Γ is 80 cm⁻¹, with 78% of its kinetic energy on Dy and 18% on O; and the lowest mode of the waves that double the cell, at the zone-boundary point q = (1, 0, 0), is 49 cm⁻¹, moving the atoms mostly along b, with 92% of its kinetic energy on Dy. A mode can be low because its atoms are heavy, so these shares needn't show which atom is held most loosely.", "A separate calculation of its harmonic spectrum, by frozen waves, found no imaginary mode at its own wavevectors."]}, "run_times": {"this_property": ["Drawing of randomly displaced supercells: 2 s on 4 vCPUs (Intel Xeon).", "Our DFT code, r²SCAN single point, 62 runs: from 8 s (54 atoms, 2×2×2 k-mesh) to 26 s (90 atoms, 2×2×2 k-mesh) on 16 vCPUs, summing to 15 min.", "Our DFT code, r²SCAN single point, 20 runs: from 22 s to 31 s (both of those: 72 atoms, 4 k-points) on 4 vCPUs (AMD EPYC), summing to 8.7 min.", "Our DFT code, r²SCAN DFPT permittivity and Born charges with their ground state (18 atoms, 60 k-points): 93 s on 16 vCPUs (Intel Xeon).", "phono3py and FourPhonon, phonon Boltzmann transport with three-phonon scattering and randomly sampled four-phonon processes, after a fit of force constants to given forces (18 atoms, 462 three-phonon q-points): 6.5 min on 16 vCPUs (AMD EPYC).", "Together these used 6.7 vCPU-hours."]}}